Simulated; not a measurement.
{"formula": "Ni2NbSn", "space_group": "Fm-3m", "property": "phonon-limited electrical resistivity", "method": {"name": "An attempt at harmonic phonons and their coupling to the electrons by linear response in PBEsol, with spin–orbit coupling", "program": "dft", "known_error": "In our tests on 16 heavy metals it gave 0.6 to 1.3 times the measured resistivities, and typically 0.85 times."}, "notes": ["The second relaxation has no spin–orbit coupling.", "It's in PBEsol since we don't run r²SCAN's linear response with spin–orbit coupling.", "The remaining notes are on the crystal's structure and ground state.", "A real form can lie above another if it is made at high pressure or temperature. DFT can also misrank two forms, as r²SCAN puts rutile above anatase, and hcp Co above bcc."], "structure": {"cell": {"a": 6.149}, "sites": [["Ni", "8c", 0.25, 0.25, 0.25], ["Nb", "4a", 0, 0, 0], ["Sn", "4b", 0.5, 0.5, 0.5]], "relaxed_in": "r²SCAN", "starting_structure": "a measured one from the Crystallography Open Database"}, "values": {"resistivity_300K_microohm_cm": null}, "ground_state": {"method": "r²SCAN", "program": "dft", "energy_above_hull_meV_per_atom": 88, "magnetic_order": "none"}, "notes_on_the_results": {"notes": ["No value is given. In PBEsol it has an imaginary harmonic phonon, of 3.8i meV at q = (0.67, 0, 0) in the reciprocal axes of the cell that is given. The crystal may distort, or be held by its atoms' own motion, or the functional may be wrong. A mode this small can also come from too few k-points. Over the two modes of that frequency, Ni has 84% of the atoms' mean square displacement and Sn 16%. Of the mean square motion between Ni and its nearest neighbours (Nb and Sn), 15% is along the bonds and the rest across them. For the linear response, the crystal was first relaxed again in PBEsol, where its volume is 1.5% smaller.", "The remaining notes are on the crystal's structure and ground state.", "Another structure of this formula, one from Alexandria in space group P6_3/mmc, lies 47 meV per atom below the crystal."]}, "run_times": {"this_property": ["PBEsol single point (4 atoms, 6×6×6 k-mesh): 4 s on 4 vCPUs (Intel Xeon 6975P-C).", "PBEsol relaxation, 2 runs (4 atoms): 5 s (9×9×9 k-mesh, 5 steps) and 15 s (15×15×15 k-mesh, 4 steps) on 4 vCPUs.", "PBEsol+SOC DFPT electron–phonon coupling with its ground state, Boltzmann resistivity and Eliashberg equations, stopped early after an imaginary phonon (4 atoms, 9×9×9 k-mesh, 3×3×3 q-mesh): 1.8 min on 60 vCPUs (Intel Xeon).", "Together these used 1.8 vCPU-hours."]}}